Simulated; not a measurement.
{"formula": "Sr2CuAsN", "space_group": "P2_1/m", "property": "relaxed structure and formation energy", "method": {"name": "r²SCAN", "program": "dft", "known_error": "On compounds other than oxides and halides in our tests, it missed measured formation enthalpies by 0.06 eV per atom and volumes by 1.6% on average. Its competing phases and elements may have used any of our builds. Put on one zero, their energies agreed within 0.13 meV per atom in nine of ten, but about one magnetic run in fifty ended in another state."}, "notes": ["A learned potential took the relaxation's first steps, and DFT finished it. No distortion of lower symmetry was looked for, except any that an order of spins or orbitals brings, so the crystal may be unstable against one.", "The hull is built from a list of measured and predicted phases of these elements, in the same method. Most of those were relaxed by a learned potential and then loosely by DFT, which in a few left the potential's cell as it was.", "In our tests the cohesive energies of 22 transition metals missed by 0.4 eV per atom on average, and a compound carries its elements' errors in proportion.", "The states at the Fermi level are averaged over about 0.1 eV.", "A label such as Sr1 counts that element's sites, in the structure's order.", "Our list of phases has no other structure of this formula, so none was compared."], "values": {"formation_energy_eV_per_atom": -0.824, "energy_above_hull_meV_per_atom": 59, "cohesive_energy_eV_per_atom": 3.85, "band_gap_eV": 0.0, "states_at_fermi_level_per_eV_per_atom": 0.41, "unenhanced_sommerfeld_coefficient_mJ_per_K2_per_mol_of_atoms": 0.96, "density_g_per_cm3": 4.96, "volume_Å3_per_atom": 21.94, "magnetic_order": "none", "dimensions_of_bonding": 3, "is_polar": false, "nearest_neighbours_Å": {"Cu–N": 1.86, "Cu–As": 2.39, "Sr–N": 2.53}, "neighbours": {"Sr1": "2 N at 2.63 Å (94° apart), 3 Cu (2 at 3.14 and 1 at 3.35 Å) and 3 As (2 at 3.29 and 1 at 3.35 Å) [1 more As at 3.61 Å]", "Sr2": "3 N (1 at 2.53 and 2 at 2.68 Å), 2 Cu at 3.16 Å and 2 As at 3.32 Å [1 more As at 3.61 Å]", "Cu": "1 N at 1.86 Å and 2 As at 2.39 Å [CuNAs₂ trigonal plane]", "As": "2 Cu at 2.39 Å (107° apart) and 5 Sr (2 at 3.29, 2 at 3.32 and 1 at 3.35 Å)", "N": "1 Cu at 1.86 Å and 5 Sr (1 at 2.53, 2 at 2.63 and 2 at 2.68 Å)"}, "shortest_distances_of_other_pairs_Å": {"Sr–Sr": 3.63, "Cu–Cu": 3.85}, "lowest_mixture_of_other_formulas": [{"formula": "SrCuAs", "space_group": "P6_3/mmc", "share_of_atoms": 0.3, "formation_energy_eV_per_atom": -0.944, "structure_is_from": "the Materials Project"}, {"formula": "SrCuN", "space_group": "Pnma", "share_of_atoms": 0.3, "formation_energy_eV_per_atom": -0.55, "structure_is_from": "the Materials Project"}, {"formula": "Sr3As2", "space_group": "Pnma", "share_of_atoms": 0.25, "formation_energy_eV_per_atom": -1.347, "structure_is_by_analogy": true}, {"formula": "SrN2", "space_group": "I4/mmm", "share_of_atoms": 0.15, "formation_energy_eV_per_atom": -0.654, "structure_is_from": "the Materials Project"}], "energy_above_that_mixture_meV_per_atom": 59}, "structure": {"cell": {"a": 6.835, "b": 3.847, "c": 8.824, "beta": 109.03}, "sites": [["Sr", "2e", 0.1981, 0.25, 0.3788], ["Sr", "2e", 0.2086, 0.25, 0.9684], ["Cu", "2e", 0.5335, 0.25, 0.7536], ["As", "2e", 0.6851, 0.25, 0.3017], ["N", "2e", 0.8207, 0.25, 0.8287]], "relaxed_in": "r²SCAN", "before_relaxation": {"source": "a calculated one from the Alexandria database", "space_group": "P2_1/m", "cell": {"a": 6.906, "b": 3.85, "c": 8.889, "beta": 109.07}, "sites": [["Sr", "2e", 0.1972, 0.25, 0.3786], ["Sr", "2e", 0.2076, 0.25, 0.9683], ["Cu", "2e", 0.5339, 0.25, 0.7536], ["As", "2e", 0.6901, 0.25, 0.3028], ["N", "2e", 0.8214, 0.25, 0.8287]]}}, "notes_on_the_results": {"notes": ["Through its 3 As and 2 N, Sr1 shares edges with 8 Sr and 1 Cu, and corners with 4 Sr (Sr–N/As–Sr 155 to 173°) and 6 Cu. Through its 2 As and 3 N, Sr2 shares edges with 8 Sr and 1 Cu, and corners with 4 Sr (Sr–N/As–Sr 155 to 173°) and 5 Cu. Through its 2 As and 1 N, Cu shares edges with 2 Sr, and corners with 11 Sr and 2 Cu (Cu–As–Cu 107°).", "The formation energy is relative to fcc Sr (ferromagnetic in r²SCAN, unlike the real metal; the moments lower that metal by about 8 meV per Sr atom), fcc Cu, black As (not its usual form) and N₂ molecules.", "No lower state came from starting with parallel or opposed spins."]}, "run_times": {"relaxation_and_ground_state": ["The learned potential PET-MAD, first guess at the structure, which DFT may not use (10 atoms): 10 s on 4 vCPUs (Intel Xeon).", "r²SCAN single point, 4 runs (10 atoms): from 7 s (144 k-points, light settings) to 11 s (160 k-points, light settings) on 4 vCPUs (AMD EPYC), summing to 40 s.", "r²SCAN single point, 8 runs: from 7 s (10 atoms, 144 k-points, spin-polarised, light settings) to 18 s (20 atoms, 72 k-points, spin-polarised, light settings) on 16 vCPUs (AMD EPYC), summing to 95 s.", "r²SCAN relaxation (10 atoms, 168 k-points, 5 steps): 15 s on 16 vCPUs (AMD EPYC).", "r²SCAN single point with band energies (10 atoms, 200 k-points, bands at 306 k-points): 20 s on 16 vCPUs (AMD EPYC).", "Together these used 38 vCPU-minutes."]}}